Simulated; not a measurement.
{"formula": "CeCo3B2", "space_group": "P6/mmm", "property": "relaxed structure and ground state", "method": {"name": "vdW-DF2", "program": "VASP 6.6.1", "in_general": "The crystal is relaxed with density functional theory in VASP, a plane-wave PAW code, using vdW-DF2, a nonlocal van der Waals functional, with spin. DFT starts from a learned potential's guess (PET-MAD or PET-OMat) where that lies near the starting structure, and from the starting structure too where the guess goes far. A few collinear magnetic orders are tried wherever a moment survives, and the relaxation keeps the starting symmetry unless such an order lowers it. All this is at 0 K, for perfectly ordered crystals, without zero-point energy, spin–orbit coupling or a Hubbard U. VASP gives the energies, forces and stresses, and our own optimiser moves the atoms and the cell, with the stress corrected for the finite cutoff.", "caveats": ["A partly filled f shell can have several states, which VASP didn't search, so this one may not be the lowest. We haven't tested this functional against measurements on such crystals."]}, "notes": ["Ce's 4f electrons are in the valence. Functionals often place such levels poorly, and we haven't tested vdW-DF2 on them.", "This is the lowest state found from five collinear starts.", "A partly filled f shell can have several states, which VASP didn't search, so this one may not be the lowest. We haven't tested this functional against measurements on such crystals."], "caution": "Some of these results are doubtful; see the notes after them.", "values": {"volume_Å3_per_atom": 11.85, "density_g_per_cm3": 7.9, "formation_energy_eV_per_atom": -0.372, "band_gap_eV": 0.0, "magnetic_order": "ferromagnetic", "net_spin_moment_μB_per_formula_unit": 0.19, "largest_atomic_spin_moment_μB": 0.29}, "structure": {"cell": {"a": 5.162, "c": 3.082}, "sites": [["Ce", "1a", 0, 0, 0], ["Co", "3g", 0.5, 0, 0.5], ["B", "2c", "1/3", "2/3", 0]], "relaxed_in": "vdW-DF2", "starting_structure": "a measured one from the Crystallography Open Database", "before_relaxation": {"space_group": "P6/mmm", "cell": {"a": 5.061, "c": 3.038}, "sites": [["Ce", "1a", 0, 0, 0], ["Co", "3g", 0.5, 0, 0.5], ["B", "2c", "1/3", "2/3", 0]]}}, "measured": ["Measured at an unlisted temperature: a = 5.061 Å and c = 3.038 Å (Monatshefte für Chemie 104, 1623, 1973; COD 1510931). The relaxed volume is 5.5% larger."], "notes_on_the_results": {"notes": ["Relaxed CeCo₃B₂: space group P6/mmm, 6 atoms in the primitive cell, 11.85 Å³ per atom, 7.90 g/cm³", "Neighbours: Ce has 6 B at 2.98 Å, 12 Co at 3.01 Å and 2 Ce at 3.08 Å. Co has 4 B at 2.14 Å, 4 Co at 2.58 Å and 4 Ce at 3.01 Å. B has 6 Co at 2.14 Å and 3 Ce at 2.98 Å [BCo₆Ce₃ tricapped trigonal prism].", "Formation energy: −0.372 eV per atom, from fcc Ce (space group Fm-3m), ferromagnetic hcp Co (space group P6_3/mmc) and α-rhombohedral B (space group R-3m).", "Magnetism: ferromagnetic, with a net moment of 0.19 μB per formula unit (μ₀M = 0.032 T). The moments within atomic spheres, whose radii are about 0.4 of each atom's shortest bond and so grow with it, are Ce 0.29, Co −0.05 μB. DFT often gives a metal weak moments that the real one lacks, so these may not be real.", "Band gap (vdW-DF2): none, so it is a metal. The density of states at the Fermi level, averaged over about 0.1 eV, is 0.61 per eV per atom. Its spin polarisation is 23%, in favour of the majority spin."]}, "run_times": {"this_calculation": ["VASP, vdW-DF2 single point, 17 runs: from 82 s (6 atoms, 360 k-points, spin-polarised, light settings) to 16 min (12 atoms, 180 k-points, spin-polarised, light settings) on 16 vCPUs, summing to 1.8 h.", "The learned potential PET-OMat, finite-difference Hessian to precondition DFT's relaxation (6 atoms): 13 s on 4 vCPUs (Intel Xeon).", "VASP, vdW-DF2 relaxation (6 atoms, 360 k-points, 3 steps): 3.4 min on 16 vCPUs (AMD EPYC).", "VASP, vdW-DF2 single point with band energies (6 atoms, 832 k-points, bands at 144 k-points, spin-polarised): 6.8 min on 16 vCPUs (AMD EPYC).", "Together these used 31 vCPU-hours."]}}